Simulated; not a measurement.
{"formula": "SrFeSbO5", "space_group": "C2/c", "property": "band gap", "method": {"name": "HSE06, without phonons or spin–orbit coupling, but for the values that name the coupling", "program": "dft", "known_error": "In our tests on 44 magnetic insulators of 3d metals, HSE06 missed the measured gap, mostly an edge of absorption, by 0.7 eV on average, and was usually too wide."}, "notes": ["Whether the gap is direct is judged in the zone of the magnetic cell, which is twice as large as the crystal's primitive cell and folds its bands.", "Excitations within a partly filled d shell can absorb light far below this gap.", "That is with the moments along c, and is only an estimate, since a magnet's band edges may be other states in the two methods.", "The remaining notes are on the crystal's structure and ground state.", "r²SCAN+U can choose the wrong magnetic order, or give one to a crystal that really has none."], "structure": {"cell": {"a": 6.887, "b": 9.395, "c": 7.4, "beta": 113.45}, "sites": [["Sr", "4e", 0, 0.3328, 0.25], ["Fe", "4e", 0, 0.6869, 0.25], ["Sb", "4a", 0, 0, 0], ["O", "4e", 0, 0.0696, 0.25], ["O", "8f", 0.0979, 0.1963, 0.5974], ["O", "8f", 0.1994, 0.4416, 0.9185]], "relaxed_in": "r²SCAN+U (U = 2.5 eV on Fe)", "starting_structure": "a calculated one from the Alexandria database"}, "values": {"band_gap_eV": 3.98, "gap_type": "direct", "least_direct_gap_eV": 3.98, "band_gap_with_spin_orbit_eV": 3.98, "sizes_of_the_largest_moments_within_atomic_spheres_μB": {"Fe": 3.83, "O": 0.14}}, "ground_state": {"method": "r²SCAN+U", "program": "dft", "energy_above_hull_meV_per_atom": 18, "band_gap_eV": 2.93, "band_gap_with_spin_orbit_eV": 2.93, "magnetic_order": "antiferromagnetic"}, "notes_on_the_results": {"notes": ["Spin–orbit coupling doesn't change the gap in r²SCAN+U on this structure, and so is taken not to change HSE06's."]}, "run_times": {"this_property": ["HSE06 single point with band energies (32 atoms, 20 k-points, bands at 6 k-points, spin-polarised): 93 s on 16 vCPUs (AMD EPYC)."]}}